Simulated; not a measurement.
{"formula": "Fe3O4", "space_group": "Fd-3m", "property": "the electronic and static permittivities, Born charges and optical vibrations at Γ", "method": {"name": "the dielectric response, starting from the crystal as relaxed in HSE06+D3", "program": "Our DFT code for the ground state", "in_general": "Perturbation theory gives the electronic permittivity and, except in most magnets, the Born charges. Where it can't take the ground state's functional, another stands in. Harmonic vibrations give the ions' part. Against measurements, r²SCAN's electronic permittivity was typically 5% off (HSE06's 2%), at worst 31% high or 66% low, and the top frequency 3%. Across 120 crystals, r²SCAN's static permittivity was typically 4% off below 20, and 21% above. Our DFT code gives the electrons' response and force constants. A repeat uses VASP. Our own scripts take slopes where runs give only forces or Berry phases, impose symmetry and sum rules, find the modes, and apply Gonze and Lee's formulas."}, "caution": "Some of these results are doubtful; see the notes after them.", "values": {"electronic_permittivity": null, "static_permittivity": null, "refractive_index": null, "birefringence": null, "lowest_optical_vibration_at_Γ_in_cm⁻¹": null, "highest_vibration_at_Γ_without_the_longitudinal_shift_in_cm⁻¹": null, "highest_vibration_at_Γ_with_the_longitudinal_shift_in_cm⁻¹": null}, "structure": {"origin_choice": 2, "cell": {"a": 8.367}, "sites": [["Fe", "8a", 0.125, 0.125, 0.125], ["Fe", "16d", 0.5, 0.5, 0.5], ["O", "32e", 0.2545, 0.2545, 0.2545]], "relaxed_in": "HSE06+D3", "starting_structure": "a measured one from the Crystallography Open Database"}, "notes_on_the_results": {"notes": ["Permittivity: no result. Its electrons found their state only from a start with a U, so the response's own runs could settle in another."], "on_the_method": {"caveats": ["D3's coefficients change steeply with this crystal's size, which may have given it a false cell, energy, modulus or magnetic order."]}}}